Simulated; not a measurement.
{"formula": "Bi3GaS6", "space_group": "Cmc2_1", "property": "electric field gradients and quadrupole couplings", "method": {"name": "r²SCAN+rVV10", "program": "dft", "known_error": "In our tests on 74 crystals, 83 quadrupole couplings of various elements lay typically 10% from the measured ones, and within 25% four times in five, though small ones can be far off."}, "notes": ["The gradients are for atoms at rest. Vzz is the tensor's principal value of largest size. A coupling is the size of eQVzz/h, for the isotope's tabulated quadrupole moment Q (Stone, IAEA, INDC(NDS)-0833, 2021, and for Bi arXiv:2503.19488). A site's number counts its element's sites in the structure's order. The gradients are calculated with harder PAW data than usual, which can change the gradients at elements other than Bi by about a tenth.", "Spin–orbit coupling is left out, which can move the gradients at and beside Bi. In our tests it moved some heavy elements' by next to nothing, and Bi's in Bi₂Se₃ by over half.", "The remaining notes are on the crystal's structure and ground state.", "Without spin–orbit coupling, the gap in r²SCAN+rVV10 of a compound of Pb, Bi or Po can be far wider than the real one, as it is in PbTe and Bi₂Te₃.", "With spin–orbit coupling a gap in r²SCAN+rVV10 is usually too narrow, so it needn't be nearer the real one than the gap without."], "structure": {"cell": {"a": 10.984, "b": 13.597, "c": 6.538}, "sites": [["Bi", "4a", 0, 0.1019, 0], ["Bi", "8b", 0.1861, 0.3959, 0.0706], ["Ga", "4a", 0, 0.3022, 0.6146], ["S", "4a", 0, 0.2798, 0.2744], ["S", "4a", 0, 0.4553, 0.7572], ["S", "8b", 0.1608, 0.028, 0.2877], ["S", "8b", 0.1639, 0.2353, 0.7826]], "relaxed_in": "r²SCAN+rVV10", "starting_structure": "a calculated one from the Alexandria database"}, "values": {"sites": {"Bi1": {"Vzz_1e21_V_per_m2": 8.03, "asymmetry": 0.14, "Vzz_axis": "towards a neighbouring S", "isotope": "209Bi", "quadrupole_coupling_size_MHz": 82.0, "highest_NQR_line_MHz": 13.6}, "Bi2": {"Vzz_1e21_V_per_m2": -15.1, "asymmetry": 0.71, "Vzz_axis": "towards a neighbouring S", "isotope": "209Bi", "quadrupole_coupling_size_MHz": 154, "highest_NQR_line_MHz": 24.6}, "Ga": {"Vzz_1e21_V_per_m2": -3.47, "asymmetry": 0.03, "isotope": "69Ga", "quadrupole_coupling_size_MHz": 14.4, "highest_NQR_line_MHz": 7.18}, "S1": {"Vzz_1e21_V_per_m2": 8.12, "asymmetry": 0.16, "isotope": "33S", "quadrupole_coupling_size_MHz": 13.6, "highest_NQR_line_MHz": 6.84}, "S2": {"Vzz_1e21_V_per_m2": 3.65, "asymmetry": 0.3, "isotope": "33S", "quadrupole_coupling_size_MHz": 6.13, "highest_NQR_line_MHz": 3.11}, "S3": {"Vzz_1e21_V_per_m2": 3.55, "asymmetry": 0.48, "isotope": "33S", "quadrupole_coupling_size_MHz": 5.96, "highest_NQR_line_MHz": 3.09}, "S4": {"Vzz_1e21_V_per_m2": -5.68, "asymmetry": 0.34, "isotope": "33S", "quadrupole_coupling_size_MHz": 9.54, "highest_NQR_line_MHz": 4.86}}}, "ground_state": {"method": "r²SCAN+rVV10", "program": "dft", "energy_above_hull_meV_per_atom": 34, "magnetic_order": "none"}, "notes_on_the_results": {"notes": ["By Löwdin's projections, Bi1's p orbital along the axis of Vzz holds 0.69 electrons, and the two across it 0.70 each on average; Bi2's p orbital along the axis of Vzz holds 0.72 electrons, and the two across it 0.69 each on average. These counts move charge from anions to cations, so they compare only between sites with like neighbours, and to about 0.03 electron. In our tests an imbalance of under 0.2 electron followed the gradient poorly."]}, "run_times": {"this_property": ["r²SCAN+rVV10 single point with electric field gradients (20 atoms, 90 k-points, 800 eV cutoff): 48 s on 16 vCPUs (AMD EPYC).", "r²SCAN+rVV10 single point (20 atoms, 90 k-points): 21 s on 16 vCPUs (AMD EPYC).", "Together these used 18 vCPU-minutes."]}}